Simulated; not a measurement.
{"formula": "HgCdSe2", "space_group": "I-42d", "property": "dielectric response", "method": {"name": "r²SCAN perturbation theory for the field, and r²SCAN+rVV10 finite displacements for the vibrations, at 0 K", "program": "dft", "known_error": "In our tests against measurements, in r²SCAN, electronic permittivities were typically 5% off (81 crystals)."}, "notes": ["The remaining notes are on the crystal's structure and ground state.", "The ground state's two gaps alone don't show whether spin–orbit coupling has inverted the bands."], "caution": "Some of these results are doubtful; see the notes after them.", "structure": {"cell": {"a": 6.117, "c": 12.268}, "sites": [["Hg", "4a", 0, 0, 0], ["Cd", "4b", 0, 0, 0.5], ["Se", "8d", 0.2531, 0.25, 0.125]], "relaxed_in": "r²SCAN+rVV10", "starting_structure": "a calculated one from the Alexandria database"}, "values": {"static_permittivity": null, "electronic_permittivity": null, "ionic_permittivity": null, "refractive_index": null, "principal_refractive_indices": null, "birefringence": null, "reflectance_below_the_gap": null, "electronic_polarisability_Å3_per_formula_unit": null, "static_permittivity_tensor": null, "electronic_permittivity_tensor": null, "born_charges_e": null, "infrared_active_frequencies_cm-1": null, "permittivity_that_each_adds": null, "other_optical_frequencies_cm-1": null, "highest_polar_longitudinal_frequency_cm-1": null}, "ground_state": {"method": "r²SCAN+rVV10", "program": "dft", "energy_above_hull_meV_per_atom": 17, "magnetic_order": "none"}, "notes_on_the_results": {"notes": ["The numbers that follow are only as calculated, and are too unsure to count as results. In r²SCAN+rVV10 the least direct gap is only 0.16 eV, under our limit of 0.3 eV, below which the response to a field may not be converged.", "Electronic permittivity ε∞, with the ions held: 10.13 in the plane of a and b and 10.15 along c, with a mean of 10.14. Well below the gap and above the vibrations, the mean gives a refractive index of 3.184, and the birefringence is 0.004, with the higher index for a field along c. The least direct gap is only 0.16 eV in r²SCAN+rVV10, whose gaps are usually too narrow, so the electronic permittivity and the figures that grow with it may be too large. In our tests r²SCAN's ε∞ was 7% above measurement in GaAs, but 29% in Cu₂O, whose band edge has d states.", "Born charges in e, as means over directions: Hg +2.89, Cd +2.35, Se −2.62.", "Static permittivity, with the ions free and the cell held: 16.8 in the plane of a and b and 18.5 along c, with a mean of 17.4. Of the 7.25 that the ions add to the mean permittivity, 2.91 comes from the vibration at 147 cm⁻¹ (kinetic energy 63% Se and 28% Cd), 1.63 from that at 144 cm⁻¹ (70% Se, 16% Cd and 14% Hg) and 1.07 from that at 29 cm⁻¹ (41% Hg, 39% Cd and 20% Se). The lowest vibration that adds 0.1 or more is at 19 cm⁻¹ (71% Hg, 16% Se and 12% Cd), and adds 0.33. The polar vibrations' mean frequency, weighted by what each adds and taken over inverse squares, is 51 cm⁻¹.", "Optical vibrations at Γ, without the longitudinal shift, in cm⁻¹: 19* (×2), 29*, 32, 45* (×2), 107* (×2), 120, 144*, 147* (×2), 165, 165, 173* (×2), 174, 186* (×2), 188, 191*. Those marked * are infrared-active. The lowest optical vibration's kinetic energy is 71% Hg, 16% Se and 12% Cd, and the highest one's 77% Se and 21% Cd. With the field that a long polar wave brings, the highest frequency in any direction is 197 cm⁻¹, and that vibration's kinetic energy is 69% Se and 31% Cd.", "The lowest frequency is too near zero to tell whether the crystal would distort, since for such a vibration a real one under 20 cm⁻¹ can't be told from an imaginary one.", "Spin–orbit coupling more than halves the gap in r²SCAN+rVV10, so these values, which leave it out, may be far off.", "The remaining notes are on the crystal's structure and ground state.", "In r²SCAN+rVV10, a gap as narrow as this crystal's is often half the real one, or less."]}, "run_times": {"this_property": ["r²SCAN+rVV10 finite-difference Γ-point phonons with their ground state (8 atoms, 200 k-points): 91 s on 16 vCPUs (Intel Xeon).", "r²SCAN DFPT permittivity and Born charges with their ground state (8 atoms, 200 k-points, 8×8×8 k-mesh for the density and further k-points of its own for the field's response): 86 s on 16 vCPUs (Intel Xeon).", "Together these used 47 vCPU-minutes."]}}